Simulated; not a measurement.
{"formula": "La3Ni2PtSn3", "space_group": "P-62m", "property": "optical response and colour of a metal", "method": {"name": "r²SCAN", "program": "dft", "known_error": "In our tests on 21 metals, its reflectance near 633 nm missed the measured one by 4 percentage points in the median, but by 19 to 28 in copper, TiN and AuAl₂, and in an earlier test by 38 in VN."}, "notes": ["The spectrum is that of independent particles, without local fields or spin–orbit coupling. The free electrons' damping isn't calculated, but taken as 0.1 eV. The transitions between bands are smeared by 0.1 eV, and their lifetimes, which would smooth peaks and dips, are left out.", "A reflectance is a flat surface's at normal incidence, and the colour is that of its mirror reflection in daylight. They and ε are means over polarisations. The film is free-standing and has that mean ε, and the sunlight is AM1.5G. The sphere is far smaller than the wavelength, and a value for a range is a mean over photon energy.", "r²SCAN misplaces the f levels of La, so the transitions from or to them are unreliable.", "The lowest plasmon is taken as the first energy at which ε₁ rises through zero with an ε₂ under 2, or under 5 if that zero is sharp. The strongest peak of energy loss can lie far higher. Over 8 eV ε₁ often grazes zero, so the plasmon can be many eV wide, and another zero could have counted. Its energy hasn't been tested against measurement."], "structure": {"cell": {"a": 7.514, "c": 4.196}, "sites": [["La", "3f", 0.4173, 0, 0], ["Ni", "2d", "1/3", "2/3", 0.5], ["Pt", "1a", 0, 0, 0], ["Sn", "3g", 0.7462, 0, 0.5]], "relaxed_in": "r²SCAN", "starting_structure": "a calculated one from the Open Quantum Materials Database"}, "values": {"unscreened_plasma_energy_of_free_electrons_eV": 1.99, "least_unscreened_plasma_energy_over_polarisations_eV": 1.52, "polarisation_of_plasmon_and_onset": "along c", "lowest_plasmon_eV": 13.4, "interband_onset_eV": null, "reflectance_percent": {"450 nm": 55, "550 nm": 52, "633 nm": 55, "650 nm": 55}, "permittivity_at_633_nm": {"ε1": 5.0, "ε2": 25}, "interband_ε2": {"0.5 eV": 15, "0.75 eV": 16, "1 eV": 25, "1.25 eV": 29, "1.5 eV": 30, "2 eV": 24, "3 eV": 16, "5 eV": 8.6}, "colour_CIELAB": {"L*": 78, "a*": 2, "b*": -2, "C*": 2}, "sunlight_absorbed_by_an_opaque_piece_percent": 46, "daylight_through_a_10_nm_film_percent": 20, "width_of_hyperbolic_range_eV": 0.0, "absorption_of_a_small_sphere_in_water_um2_per_um3": {"400 to 700 nm": 12, "700 to 1350 nm": 3.3}, "mean_interband_ε2_from_800_to_2500_nm": 23}, "ground_state": {"method": "r²SCAN", "program": "dft", "energy_above_hull_meV_per_atom": 55, "magnetic_order": "none"}, "notes_on_the_results": {"notes": ["The free electrons' plasma energy is 1.99 eV (1.5 across c and 2.7 along c). The plasmon is given for light polarised along c, where the crystal conducts best. That polarisation's ε₁ first rises through zero at 0.47 eV, but with an ε₂ of 18 that is too damped to count as a plasmon. The lowest zero that is sharp, or has little loss, is the plasmon at 13.40 eV.", "Up to 8 eV, the mean ε₂ of the transitions between bands has a local peak of 31 at 1.6 eV. For light polarised along c, the ε₂ of the transitions between bands is already over 1 at 0.3 eV, the lowest energy that is looked at, so no onset is given. A clear window, in which it stays under 1 just above the plasmon, is looked for only where the plasmon lies under 5 eV.", "At 633 nm, depending on the polarisation, it reflects 56% across c and 53% along c, a contrast of 3 points.", "The absorption of a small sphere of it in water has no strong, clear peak between 0.5 and 5 eV, but rises to 62 μm² per μm³ by 5 eV. The sphere's plasmon needs ε₁ near −3.5 and a small ε₂.", "From 2.70 eV to 2.92 eV, ε₁ is negative for one polarisation and positive for another, and that is the widest of several such stretches. But to count as hyperbolic it has to be larger in size than ε₂ in both, and no such range is 0.05 eV wide. Within that stretch it comes nearest at 2.72 eV, where ε is −0.83 + 22i across c and 0.53 + 18i along c."]}, "run_times": {"this_property": ["r²SCAN single point with independent-particle optics (9 atoms, 396 k-points, 175 bands, k·p interpolation between the k-points): 2.4 min on 4 vCPUs (AMD EPYC)."]}}